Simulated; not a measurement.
{"formula": "SrMo6S8", "space_group": "R-3", "property": "effective masses", "method": {"name": "HSE06 without spin–orbit coupling or phonons, as the bare bands' conductivity masses, averaged over each edge's carriers at 300 K", "program": "dft"}, "notes": ["Coordinates of k are in the reciprocal axes of the conventional cell."], "caution": "Some of these results are doubtful; see the notes after them.", "values": {"electron_mass_mₑ": 0.93, "electron_mass_in_the_lightest_direction_mₑ": 0.82, "electron_mass_in_the_heaviest_direction_mₑ": 1.0, "electron_density_of_states_mass_mₑ": 2.5, "effective_density_of_conduction_states_at_300_K_per_cm3": 9.8e+19, "hole_mass_mₑ": 1.1, "hole_mass_in_the_lightest_direction_mₑ": 0.99, "hole_mass_in_the_heaviest_direction_mₑ": 1.2, "hole_density_of_states_mass_mₑ": 2.1, "effective_density_of_valence_states_at_300_K_per_cm3": 7.5e+19}, "structure": {"cell": {"a": 9.314, "c": 11.623}, "sites": [["Sr", "3a", 0, 0, 0], ["Mo", "18f", 0.0133, 0.1704, 0.4052], ["S", "6c", 0, 0, 0.2467], ["S", "18f", 0.0115, 0.3768, 0.2517]], "relaxed_in": "r²SCAN", "starting_structure": "a measured one from the Crystallography Open Database"}, "ground_state": {"method": "r²SCAN", "program": "dft", "energy_above_hull_meV_per_atom": 0, "magnetic_order": "ferromagnetic"}, "notes_on_the_results": {"notes": ["Electrons at 300 K, from the DFT code's levels in HSE06, without spin–orbit coupling, which isn't set up here for magnets. The sums are on a k-mesh of 7,680 points, which is filled where there are carriers. HSE06's levels were found at 1,161 distinct points, and give a gap of 0.27 eV. The electrons lie in three valleys at the zone-boundary point k = (0.5, 0, 0.5).", "Over all their valleys, the conductivity mass is 1.00 mₑ in the ab plane and 0.82 along c, with a harmonic mean of 0.93. The density-of-states mass is 2.47 mₑ, and so the complexity factor is 4.3, which is that mass over the conductivity mass's harmonic mean in all three directions, both unrounded, to the power 3/2. Somewhere among the calculated states within 0.1 eV of the edge, the band meets the next of its spin.", "The electrons' edge is of the minority spin. The density-of-states mass is that of one band with both spins which would hold as many carriers. The masses are averaged over any magnetic domains, with the moments held in their order, which a real crystal may have lost at 300 K.", "The least direct gap is only 0.31 eV. Light masses often go nearly as that gap, and then share HSE06's error in it. Their mean at 300 K can be well above the mass at the edge itself.", "Holes at 300 K, from the DFT code's levels in HSE06, without spin–orbit coupling, which isn't set up here for magnets. The sums are on a k-mesh of 9,216 points, which is filled where there are carriers. HSE06's levels were found at 1,069 distinct points, and give a gap of 0.26 eV. The holes lie in six valleys near k = (0.15, −0.1, 0.42).", "Over all their valleys, the conductivity mass is 1.17 mₑ in the ab plane and 0.99 along c, with a harmonic mean of 1.10. The density-of-states mass is 2.08 mₑ, and so the complexity factor is 2.6, which is that mass over the conductivity mass's harmonic mean in all three directions, both unrounded, to the power 3/2. Somewhere among the calculated states within 0.1 eV of the edge, the band meets the next of its spin.", "The holes' edge is of the majority spin. The density-of-states mass is that of one band with both spins which would hold as many carriers. The masses are averaged over any magnetic domains, with the moments held in their order, which a real crystal may have lost at 300 K.", "HSE06 can hold up moments and open a false gap in a compound of a 4d or 5d metal that is really a metal, as many ruthenates and molybdates are.", "The remaining notes are on the crystal's structure and ground state.", "DFT often gives a metal weak moments that the real one lacks, so this one's may not be real.", "The ground state's Fermi level lies about 0.4 eV below a gap of about 1.2 eV, with 2 holes between them for every 15 atoms."], "on_the_method": {"known_error": "We have no test on magnets or on so narrow a gap, and in our tests on 15 crystals without moments and with gaps over 1 eV, HSE06's electron masses were typically 10% from the measured ones, while holes' are less sure."}}, "run_times": {"this_property": ["HSE06 single point with band energies, 294 runs (15 atoms, 54 k-points, spin-polarised): from 3.7 min (bands at 3 k-points) to 23 min (bands at 8 k-points) on 16 vCPUs, summing to 40 h.", "PBEsol+U single point, 4 runs (15 atoms, 3×3×3 k-mesh, spin-polarised): 16 s to 3.4 min each on 4 vCPUs, summing to 4.3 min.", "PBEsol+U search for the lowest filling of the orbitals (15 atoms, 3×3×3 k-mesh, spin-polarised, light settings): 12 min on 4 vCPUs (Intel Xeon).", "HSE06 single point with band energies, with its SCF unconverged, 2 runs (15 atoms, 54 k-points, bands at 5 k-points, spin-polarised): 4.5 to 7.1 min each on 16 vCPUs.", "Together these used 649 vCPU-hours."]}}